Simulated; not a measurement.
{"formula": "Ca2GeO4", "space_group": "I4/mmm", "property": "point defect", "of": {"defect": "interstitial Ge"}, "method": {"name": "r²SCAN supercell at one k-point, searched from several starting structures in PBEsol, relaxed in VASP, given its energies by single points in our DFT code, corrected for its size, and set against HSE06's band edges", "program": "VASP 6.6.1 for the supercells' structures, with our DFT code for their energies, our DFT code for the band edges and the permittivity, and pydefect 0.10.1 for the correction", "known_error": "This sort of defect wasn't checked systematically, but donors' levels deeper than 0.1 eV were 0.4 eV from measured ones on average, and anion vacancies' 0.6 eV; formation energies were 0.5 eV off for Schottky and Frenkel pairs, nearly all in halides, and a like calculation of neutral oxygen vacancies was 0.8 eV off. All those tests but the oxygen vacancies' had VASP's energies for the supercells, and not our DFT code's. The cells weren't relaxed again in our DFT code, which would usually change the energies only slightly. A capture's relaxation and emission peak are more sensitive to that."}, "notes": ["The remaining notes are on the crystal's structure and ground state.", "A real form can lie above another if it is made at high pressure or temperature. DFT can also misrank two forms, as r²SCAN puts rutile above anatase, and hcp Co above bcc.", "The gap in r²SCAN is typically 20 to 30% too narrow, by our tests."], "caution": "Some of these results are doubtful; see the notes after them.", "values": {"host_band_gap_eV": 5.08, "stable_charges": [4, 2, 0, -1, -2], "transition_levels": [{"charges": "+4/+2", "above_valence_band_eV": 2.51, "below_conduction_band_eV": 2.57}, {"charges": "+2/0", "above_valence_band_eV": 3.21, "below_conduction_band_eV": 1.87}, {"charges": "0/-1", "above_valence_band_eV": 3.58, "below_conduction_band_eV": 1.5}, {"charges": "-1/-2", "above_valence_band_eV": 4.03, "below_conduction_band_eV": 1.05}], "formation_energy_with_fermi_level_at_valence_band_top_eV": {"+4": -5.18, "+3": -2.07, "+2": -0.15, "+1": 3.26, "0": 6.27, "-1": 9.85, "-2": 13.89}, "formation_energy_with_fermi_level_in_mid_gap_eV": 4.93, "growth_for_these_energies": {"favours_the_defect": "most", "chemical_potentials_from_elements_at_0_K_eV": {"Ge": 0.0}, "in_equilibrium_with": ["the phases into which the crystal would decompose, in its place", "elemental Ge"]}, "opposite_growth": {"chemical_potentials_from_elements_at_0_K_eV": {"Ge": -4.31}, "in_equilibrium_with": ["the phases into which the crystal would decompose, in its place", "O₂ gas at 1000 K and 1 bar", "solid CaO from the Materials Project", "solid Ca₅Ge₃O₁₁ from the Materials Project"], "adds_to_formation_energy_eV": 4.31}, "unpaired_electrons": {"+4": 0, "+2": 0, "0": 0, "-1": 1, "-2": 0}, "capture_of_a_carrier": {"charge_before": 0, "captures": "hole", "zero_phonon_line_eV": 3.01, "relaxation_energy_eV": 1.96, "mean_phonon_energy_meV": null, "huang_rhys_factor": null, "classical_barrier_to_nonradiative_capture_eV": null, "emission_peak_if_radiative_eV": 1.05, "emission_width_at_300_K_eV": null}}, "structure": {"cell": {"a": 3.73, "c": 11.706}, "sites": [["Ca", "4e", 0, 0, 0.3543], ["Ge", "2a", 0, 0, 0], ["O", "4c", 0, 0.5, 0], ["O", "4e", 0, 0, 0.1614]], "relaxed_in": "r²SCAN", "starting_structure": "a calculated one from the Materials Project"}, "ground_state": {"method": "r²SCAN", "program": "our DFT code", "energy_above_hull_meV_per_atom": 99, "magnetic_order": "none"}, "notes_on_the_results": {"notes": ["Charges from +4 to −2 were calculated, in a supercell of 63 atoms whose images lie 9.8 Å apart. There, at one mean-value k-point, away from Γ, VASP relaxed a range of defect structures with PBEsol, and then, with r²SCAN, the best at each charge that the defect held. A relaxation stops, often at its first step in the second functional, once it is predicted to gain under 4 meV more in the first or 8 meV in the second, and that gain is counted. One that runs out of steps may have up to 50 meV left. The size correction (after Kumagai and Oba) uses a static permittivity of 12 to 25 by axis.", "Aligned by the mean electrostatic potential, HSE06's valence-band top lies 0.77 eV below r²SCAN's, and its conduction-band bottom 0.31 eV above r²SCAN's, whose gap is 4.01 eV with the supercell's settings. Unless it is said below, a deep level stays put while those edges move, so its depth changes by that edge's shift.", "The formation energies and levels are from single points in our DFT code with r²SCAN, at the same k-point, on the structures that VASP relaxed: the perfect cell's and the defect's at charges of +4, +3, +2, +1, 0, −1 and −2. The elements' energies are our DFT code's too, as the chemical potentials are. The structures, the spins, the orbitals that decide which states count and the relaxation that follows a capture are VASP's. So are r²SCAN's own gap and band edges above, and the energy by which the perfect crystal traps a carrier, which therefore compares only roughly with the energies here. The further structures were compared by VASP's energies too.", "The level (+4/+2) takes more than one electron at once (negative U), and there the charge +3 lies 0.59 eV higher. The level (+2/0) takes more than one electron at once (negative U), and there the charge +1 lies 0.20 eV higher.", "At a charge of +2, it has 4 O at 1.95 to 2.26 Å, and one Ca atom has moved 1.9 Å away from it. At a charge of +4, it has 5 O at 1.79 to 1.92 Å. At a charge of 0, it has 2 O at 1.79 to 2.11 Å, and 2 O atoms have moved 1.1 to 1.4 Å away from it. At a charge of −1, with one unpaired electron and 50% of the atoms' spin on one Ge, it has 1 O at 1.83 Å, and one O atom has moved 1.6 Å away from it. At a charge of −2, it has 1 O at 1.89 Å and 1 Ge at 2.25 Å, and one O atom has moved 1.8 Å away from it.", "These energies put the crystal 66 meV per atom above its competing phases of other formulas, so it is taken as level with them, which narrows the chemical potentials' range or fixes them.", "At a charge of 0 the defect can capture a hole from the valence-band top, which frees 3.01 eV. The atoms then move, and give 1.96 eV to phonons, so the emission peaks at 1.05 eV. Of that relaxation, 0.35 eV is the correction for the cell's size, mostly for the ions' polarisation beyond it. The motion and its forces are only those within the cell. By the forces that set off that motion, the phonons' mean energy is 36 meV, and so the Huang–Rhys factor is 54. That makes the band 0.63 eV wide at half its height in the cold, and 0.81 eV at 300 K. The two states' parabolas cross 0.14 eV up, which is the classical barrier to capture without light. The atoms can also come to rest in another structure, as the check of that charge shows, and the energy that they give to phonons includes the further fall from there. Any error in HSE06's gap passes into these energies. This capture is at the level (+1/0), 3.01 eV above the valence-band top and 2.07 eV below the conduction-band bottom. That isn't among the levels above, since the state at a charge of +1 misses being stable by 0.20 eV where it comes nearest. In that state, with one unpaired electron and 52% of the atoms' spin on one Ge, it has 3 O at 1.90 to 2.15 Å, and 2 Ca atoms have moved 0.6 to 0.7 Å away from it. One pair of parabolas doesn't describe a move with two such ends, so the phonons' energy, the Huang–Rhys factor, the width and the barrier can't be trusted. The hole is taken from its band's edge, though by this method it first traps itself in this crystal, by 0.52 eV, which would lower the zero-phonon line by as much. In our tests in GaN, this method's emission peaks were 0.15 to 0.9 eV too low.", "At a charge of −2 at least one starting structure didn't settle, or rearranged the whole cell, and is left out. Its structures include those of a second search, for the crystal's doping limits, which chooses its own starting structures and charges. That search found the best at a charge of +1. Each of those new best structures, as PBEsol had it, was also relaxed at the charges beside its own, which gave no clearly lower state in which the defect holds its charge. Such a structure was kept in place of the first search's only if r²SCAN put it over 0.05 eV lower, both with and without the size correction and the band edges' moves. As a check on the capture, its final charge was relaxed in r²SCAN from the initial charge's structure. It ended in another structure, 0.93 eV above the state that is counted, or 0.83 eV above it with the size correction.", "O₂ is taken as no richer than at 1000 K and 1 bar, and all else is at 0 K. With the Fermi level less than 1.29 eV above the valence-band top its energy is below zero, so it would form until it had pushed the Fermi level back. No growth is in equilibrium with so unstable a crystal. Its own atoms' chemical potentials are on average 0.07 eV higher than those that are used, and one element's may be many times that, which would shift the formation energies, but not the levels.", "The size correction reaches 2.2 eV, so the energy at a charge of +4 and +3 is less sure. Each charge's spin was chosen at a k-point that splits degenerate levels, and in PBEsol unless another came close there, so a higher one may be the true one. Only its likeliest places were calculated, so a lower one may have been missed. Only the nearest neighbours are listed, so longer bonds may be left out. HSE06 often makes so wide a gap too narrow, by a few tenths of an eV or, in the widest, by over 2 eV, so levels may lie further from one edge or both than is given, and one just inside the true gap may be missed. The edges' error also passes into the formation energies of charged states, and of those with a shallow or localised carrier.", "The remaining notes are on the crystal's structure and ground state.", "The crystal lies 99 meV per atom above another structure of this formula, a measured one (COD 2104154) in space group Pnma."]}, "run_times": {"this_property": ["Our DFT code, r²SCAN single point (7 atoms, 100 k-points): 5 s on 4 vCPUs (AMD EPYC).", "Our DFT code, HSE06 single point with band energies (7 atoms, 75 k-points, bands at 3 k-points): 16 s on 16 vCPUs (AMD EPYC).", "Our DFT code, r²SCAN single point with band energies (7 atoms, 243 k-points, bands at 4 k-points): 4 s on 4 vCPUs (AMD EPYC).", "Our DFT code, r²SCAN DFPT Γ-point phonons, permittivity and Born charges with their ground state (7 atoms, 100 k-points, further k-points of its own for the field's response): 20 s on 4 vCPUs (AMD EPYC).", "pydefect, finite-size charge corrections, 36 runs: 1 to 3 s each on 4 vCPUs (AMD EPYC), summing to 95 s.", "Our DFT code, r²SCAN single point, 8 runs (1 k-point): from 11 s (63 atoms) to 37 s (64 atoms, spin-polarised, charged cell) on 4 vCPUs (Intel Xeon), summing to 2.5 min.", "A calculation may also rest on runs that weren't added for it.", "Its runs, timed or not, include those on the perfect crystal, and any on an element, but not those behind its hull of competing phases."]}}